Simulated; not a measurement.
{"formula": "Hf3ZrBi4", "space_group": "Pmmn", "property": "relaxed structure and formation energy", "method": {"name": "r²SCAN+rVV10", "program": "dft", "known_error": "On layered crystals in our tests, it missed measured formation enthalpies by 0.08 eV per atom and volumes by 1.9% on average. Its competing phases and elements may have used any of our builds. Put on one zero, their energies agreed within 0.13 meV per atom in nine of ten, but about one magnetic run in fifty ended in another state."}, "notes": ["A learned potential took the relaxation's first steps, and DFT finished it. No distortion of lower symmetry was looked for, except any that an order of spins or orbitals brings, so the crystal may be unstable against one.", "The values with spin–orbit coupling rest on a further run, with no atom moved. All the others leave it out.", "The hull is built from a list of measured and predicted phases of these elements, in the same method. Most of those were relaxed by a learned potential and then loosely by DFT, which in a few left the potential's cell as it was.", "In our tests the cohesive energies of 22 transition metals missed by 0.4 eV per atom on average, and a compound carries its elements' errors in proportion.", "Without spin–orbit coupling, which lowers free atoms of Tl, Pb, Bi and Po, the cohesive energy is too high.", "The states at the Fermi level are averaged over about 0.1 eV.", "A label such as Hf1 counts that element's sites, in the structure's order.", "Our list of phases has no other structure of this formula, so none was compared."], "structure": {"origin_choice": 2, "cell": {"a": 5.432, "b": 10.864, "c": 6.956}, "sites": [["Hf", "2a", 0.25, 0.25, 0.1261], ["Hf", "4e", 0.25, 0.5002, 0.8715], ["Zr", "2b", 0.25, 0.75, 0.1343], ["Bi", "2a", 0.25, 0.25, 0.6854], ["Bi", "2b", 0.25, 0.75, 0.688], ["Bi", "4e", 0.25, 0.0018, 0.3129]], "relaxed_in": "r²SCAN+rVV10", "before_relaxation": {"source": "a calculated one from the Alexandria database", "space_group": "Pmmn", "origin_choice": 2, "cell": {"a": 5.436, "b": 10.886, "c": 7.112}, "sites": [["Hf", "2a", 0.25, 0.25, 0.1181], ["Hf", "4e", 0.25, 0.5004, 0.879], ["Zr", "2b", 0.25, 0.75, 0.1273], ["Bi", "2a", 0.25, 0.25, 0.6817], ["Bi", "2b", 0.25, 0.75, 0.685], ["Bi", "4e", 0.25, 0.0017, 0.3164]]}}, "values": {"formation_energy_eV_per_atom": -0.295, "energy_above_hull_meV_per_atom": 50, "cohesive_energy_eV_per_atom": 4.82, "band_gap_eV": 0.0, "states_at_fermi_level_per_eV_per_atom": 0.58, "unenhanced_sommerfeld_coefficient_mJ_per_K2_per_mol_of_atoms": 1.36, "density_g_per_cm3": 11.83, "volume_Å3_per_atom": 25.66, "magnetic_order": "none", "formation_energy_with_spin_orbit_eV_per_atom": -0.288, "band_gap_with_spin_orbit_eV": 0.0, "states_at_fermi_level_with_spin_orbit_per_eV_per_atom": 0.57, "dimensions_of_bonding": 2, "is_polar": false, "nearest_neighbours_Å": {"Hf–Bi": 2.99, "Zr–Bi": 2.99}, "neighbours": {"Hf1": "6 Bi (5 at 2.99 to 3.07 and 1 at 3.89 Å), 2 Hf at 3.24 Å and 2 Zr at 3.26 Å [4 more Hf at 3.84 Å]", "Hf2": "6 Bi (5 at 3.00 to 3.07 and 1 at 3.89 Å), 3 Hf (1 at 3.24 and 2 at 3.25 Å) and 1 Zr at 3.27 Å [2 more Hf at 3.84 Å]", "Zr": "6 Bi (5 at 2.99 to 3.10 and 1 at 3.85 Å) and 4 Hf (2 at 3.26 and 2 at 3.27 Å) [4 more Hf at 3.84 Å]", "Bi1": "2 Zr at 2.99 Å, 4 Hf (2 at 3.01, 1 at 3.07 and 1 at 3.89 Å) and 8 Bi (2 at 3.74, 2 at 3.76 and 4 at 3.85 Å)", "Bi2": "4 Hf (2 at 3.00 and 2 at 3.01 Å), 2 Zr at 3.10 and 3.85 Å and 8 Bi (2 at 3.76, 2 at 3.78 and 4 at 3.83 Å)", "Bi3": "5 Hf (4 at 2.99 to 3.07 and 1 at 3.89 Å), 1 Zr at 3.00 Å and 8 Bi at 3.74 to 3.85 Å"}, "lowest_mixture_of_other_formulas": [{"formula": "HfBi", "space_group": "Cmcm", "share_of_atoms": 0.625, "formation_energy_eV_per_atom": -0.286, "structure_is_from": "the Materials Project"}, {"formula": "HfZr2Bi3", "space_group": "Cmcm", "share_of_atoms": 0.375, "formation_energy_eV_per_atom": -0.444, "structure_is_from": "our own calculations"}], "energy_above_that_mixture_meV_per_atom": 50}, "notes_on_the_results": {"notes": ["The strongest bonds, judged by their lengths, form layers, and the shortest contact between those is Bi–Bi at 3.74 Å.", "The formation energy is relative to hcp Hf, ω-Zr (lower in r²SCAN+rVV10 than its usual form) and rhombohedral Bi.", "No lower state came from starting with parallel spins."]}, "run_times": {"relaxation_and_ground_state": ["The learned potential PET-MAD, first guess at the structure, which DFT may not use (16 atoms): 9 s on 4 vCPUs (AMD EPYC).", "r²SCAN+rVV10 single point, 2 runs (16 atoms): 35 s (80 k-points, light settings) and 38 s (24 k-points, spin-polarised) on 4 vCPUs (Intel Xeon).", "r²SCAN+rVV10 single point, 2 runs (16 atoms, 80 k-points, spin-polarised, light settings): 14 to 26 s each on 16 vCPUs (Intel Xeon).", "r²SCAN+rVV10 relaxation, 2 runs (16 atoms): 66 s (108 k-points, 8 steps) and 70 s (240 k-points, 6 steps) on 16 vCPUs (Intel Xeon).", "r²SCAN+rVV10 single point with band energies (16 atoms, 108 k-points, bands at 129 k-points): 49 s on 16 vCPUs (Intel Xeon).", "r²SCAN+rVV10 single point with density of states (16 atoms, 64 k-points, 512-point k-mesh for the density of states): 27 s on 16 vCPUs (Intel Xeon).", "r²SCAN+rVV10+SOC single point with density of states (16 atoms, 64 k-points, 512-point k-mesh for the density of states): 2.4 min on 16 vCPUs (Intel Xeon).", "Together these used 1.9 vCPU-hours."]}}